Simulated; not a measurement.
{"formula": "Sr3Al2Ge4", "space_group": "C2/m", "property": "electric field gradients and quadrupole couplings", "method": {"name": "r²SCAN", "program": "dft", "known_error": "In our tests on 74 crystals, 83 quadrupole couplings of various elements lay typically 10% from the measured ones, and within 25% four times in five, though small ones can be far off."}, "notes": ["The gradients are for atoms at rest. Vzz is the tensor's principal value of largest size. A coupling is the size of eQVzz/h, for the isotope's tabulated quadrupole moment Q (Stone, IAEA, INDC(NDS)-0833, 2021). A site's number counts its element's sites in the structure's order.", "The remaining notes are on the crystal's structure and ground state.", "A crystal with this formula and space group has been made, but this one began from another, predicted structure, and needn't have the same arrangement of atoms."], "caution": "Some of these results are doubtful; see the notes after them.", "structure": {"cell": {"a": 12.047, "b": 4.321, "c": 8.817, "beta": 96.31}, "sites": [["Sr", "2a", 0, 0, 0], ["Sr", "4i", 0.3357, 0, 0.3298], ["Al", "4i", 0.3895, 0, 0.7252], ["Ge", "4i", 0.0644, 0, 0.3922], ["Ge", "4i", 0.2928, 0, 0.9584]], "relaxed_in": "r²SCAN", "starting_structure": "a calculated one from the Alexandria database"}, "values": {"sites": {"Sr1": {"Vzz_1e21_V_per_m2": -2.15, "asymmetry": 0.85, "isotope": "87Sr", "quadrupole_coupling_size_MHz": 15.9, "highest_NQR_line_MHz": 2.48}, "Sr2": {"Vzz_1e21_V_per_m2": -1.74, "asymmetry": 0.15, "isotope": "87Sr", "quadrupole_coupling_size_MHz": 12.9, "highest_NQR_line_MHz": 2.14}, "Al": {"Vzz_1e21_V_per_m2": 0.39, "asymmetry": 0.39, "Vzz_axis": "at 88° to its shortest bond (to Ge)", "isotope": "27Al", "quadrupole_coupling_size_MHz": 1.39, "highest_NQR_line_MHz": 0.404}, "Ge1": {"Vzz_1e21_V_per_m2": 7.81, "asymmetry": 0.4, "isotope": "73Ge", "quadrupole_coupling_size_MHz": 37.0, "highest_NQR_line_MHz": 6.09}, "Ge2": {"Vzz_1e21_V_per_m2": 8.47, "asymmetry": 0.68, "isotope": "73Ge", "quadrupole_coupling_size_MHz": 40.1, "highest_NQR_line_MHz": 6.43}}}, "ground_state": {"method": "r²SCAN", "program": "dft", "energy_above_hull_meV_per_atom": 76, "magnetic_order": "none"}, "notes_on_the_results": {"notes": ["By Löwdin's projections, Al's p orbital along the axis of Vzz holds 0.82 electrons, and the two across it 0.68 each on average. These counts move charge from anions to cations, so they compare only between sites with like neighbours, and to about 0.03 electron. In our tests an imbalance of under 0.2 electron followed the gradient poorly.", "At Sr1, Sr2, Ge1 and Ge2, a coarser mesh of k-points may change the gradient by up to a quarter, or by 0.04 × 10²¹ V/m² where it is small.", "Where the asymmetry is near 1, Vzz's sign and axis say little.", "The remaining notes are on the crystal's structure and ground state.", "Another structure of this formula, one from the Materials Project in space group C2/m too but with its atoms arranged differently, lies 76 meV per atom below the crystal."]}, "run_times": {"this_property": ["r²SCAN single point with electric field gradients, 2 runs (9 atoms): 17 s (810 k-points) and 26 s (1,920 k-points) on 16 vCPUs (AMD EPYC).", "r²SCAN single point (9 atoms, 384 k-points): 13 s on 16 vCPUs (AMD EPYC).", "Together these used 15 vCPU-minutes."]}}